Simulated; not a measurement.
{"formula": "CsLiHgTe2", "space_group": "I-4m2", "property": "point defect", "of": {"defect": "Li vacancy"}, "method": {"name": "HSE06 supercell at one k-point, with the atoms held where r²SCAN+rVV10 left them after a search in PBEsol, and corrected for its size", "program": "VASP 6.6.1, with our DFT code for the band gap and the permittivities, and pydefect 0.10.1 for the correction", "known_error": "This sort of defect wasn't checked systematically, but donors' levels deeper than 0.1 eV were 0.3 eV from measured ones on average, and anion vacancies' 0.5 eV; it binds localised holes less deeply than our study in r²SCAN, by up to 2 eV in the widest gaps."}, "notes": ["Charges from +1 to −1 were calculated, in a supercell of 50 atoms whose images lie 10.7 Å apart. There, at one mean-value k-point, away from Γ, VASP relaxed five defect structures with PBEsol, and then, with r²SCAN+rVV10, the best at each charge that the defect held. A relaxation stops, often at its first step in the second functional, once it is predicted to gain under 4 meV more in the first or 8 meV in the second, and that gain is counted. One that runs out of steps may have up to 50 meV left. The size correction (after Kumagai and Oba) uses a static permittivity of 10.1 to 13.8 by axis.", "The remaining notes are on the crystal's structure and ground state.", "Without spin–orbit coupling, a narrow gap in r²SCAN+rVV10 of a compound of Sb, Te, Hg or Tl can be too wide as well as too narrow.", "With spin–orbit coupling a gap in r²SCAN+rVV10 is usually too narrow, so it needn't be nearer the real one than the gap without."], "caution": "Some of these results are doubtful; see the notes after them.", "structure": {"cell": {"a": 4.621, "c": 15.528}, "sites": [["Cs", "2a", 0, 0, 0], ["Li", "2c", 0, 0.5, 0.25], ["Hg", "2d", 0, 0.5, 0.75], ["Te", "4e", 0, 0, 0.3593]], "relaxed_in": "r²SCAN+rVV10", "starting_structure": "a guess, made by putting other elements into another crystal's structure, and relaxing or resizing it with learned potentials"}, "values": {"host_band_gap_eV": 1.5, "stable_charges": [0, -1], "further_charges_may_be_stable": true, "transition_levels": [{"charges": "0/-1", "above_valence_band_eV": null, "below_conduction_band_eV": null}]}, "ground_state": {"method": "r²SCAN+rVV10", "program": "our DFT code", "energy_above_hull_meV_per_atom": 0, "magnetic_order": "none"}, "notes_on_the_results": {"notes": ["VASP then ran HSE06 on three of the defect's structures and on the perfect cell, with the atoms held. Those are the states that were stable in r²SCAN or might become so, and the hybrid hasn't tested any other charge. The valence-band top is the perfect cell's highest level, moved by r²SCAN's step from its k-point to the true top, and the gap of 1.5 eV is HSE06's by our DFT code. These values leave out spin–orbit coupling, which narrows the ground state's gap by 0.22 eV.", "A carrier is widely spread in the hybrid. In so small a cell its exchange with itself and the size correction then make its level too deep, so that isn't settled. In our tests such acceptors came out 0.15 to 0.35 eV deeper than measured.", "As the Fermi level rises through the gap, the defect's charge goes from 0 to −1. (0/−1) isn't settled, and came out 0.12 eV above the valence-band top and 1.38 eV below the conduction-band bottom. No positive state was found to be stable in the gap (but no starting structure put a second hole into the first one's distortion).", "Counting from the valence-band top, the study from r²SCAN+rVV10's energies, in the same gap, has (0/−1) at 0.20 eV. That study's energy at a charge of 0 isn't plain r²SCAN's, whose self-interaction tends to spread a carrier. The trapped hole's energy is taken from its orbital, as calculated in the same structure without that carrier.", "At a charge of −1, its 4 nearest Te (at first 2.87 Å away) move about 0.1 Å outwards, and its 4 nearest Hg (at first 3.27 Å away) move about 0.15 Å inwards. At a charge of 0, with one unpaired electron and 62% of the atoms' spin on eight Te, its 4 nearest Te (at first 2.87 Å away) move about 0.05 Å outwards, and its 4 nearest Hg (at first 3.27 Å away) move about 0.15 Å inwards.", "At a charge of 0 a carrier has a wide orbital, which in so small a cell gains up to 0.08 eV too much by exchange with itself, so it may be bound that much less.", "The remaining notes are on the crystal's structure and ground state.", "Learned potentials relaxed some other structures of this formula and put them higher, and DFT didn't calculate them, so one may still be lower."]}, "run_times": {"this_property": ["Our DFT code, r²SCAN single point, 2 runs (5 atoms): 5 s (75 k-points) and 7 s (243 k-points) on 4 vCPUs (Intel Xeon).", "Our DFT code, r²SCAN single point with band energies, 3 runs (5 atoms): from 9 s (75 k-points, bands at 3 k-points) to 16 s (75 k-points, bands at 54 k-points) on 4 vCPUs (Intel Xeon), summing to 36 s.", "Our DFT code, HSE06 single point (5 atoms, 147 k-points): 51 s on 16 vCPUs (Intel Xeon).", "Our DFT code, r²SCAN DFPT Γ-point phonons, permittivity and Born charges with their ground state (5 atoms, 147 k-points, 588-point k-mesh for the density and further k-points of its own for the field's response): 61 s on 16 vCPUs (Intel Xeon).", "pydefect, finite-size charge corrections, 10 runs: 2 to 4 s each on 4 vCPUs (AMD EPYC), summing to 29 s.", "Its runs, timed or not, include those on the perfect crystal, and the semilocal search for the defect's structures."]}}